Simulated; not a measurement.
{"property": "formation energy and charge levels of a defect in a 2D semiconductor or insulator", "host": "monolayer SnS (puckered)", "formula": "SnS", "defect": "I on a site of S", "symbol": "I_S", "series": ["Atoms on a site of S, in monolayer SnS, with what is put in changing", "Monolayers with I on the site of an anion, with the host changing"], "method": "Plane-wave PAW DFT in our DFT code, on a free-standing monolayer that repeats only in its plane, with no symmetry and no vibrations. r²SCAN+rVV10 made 78 rough relaxations in a cell of 48 sites at one k-point, from different sites, remade bonds, random moves and net spins, and from the lowest neutral shapes among 120 relaxations in a learned potential. The search had no starts from the learned potential PET-MAD. In 3,051 other cases its starts gave a neutral form over 0.1 eV (4% of a typical gap) below the other first starts' in 1.0%, and such a form of another defect in 2.4%. That test covered only neutral states. r²SCAN+rVV10 relaxed the lowest few at each charge in the main cell of 100 sites at Γ, and HSE06, which has no dispersion here, relaxed the lowest few of those, and each charge's shape at the next. r²SCAN+rVV10 also tried HSE06's lowest. rev-vdW-DF2 relaxed only r²SCAN+rVV10's lowest, or failing that HSE06's. Each of these three functionals has its own lattice, which is held. Forces were brought under 0.025 eV/Å. The charges from −2 to +2 were tried. The screened hybrid is a single point on HSE06's structure. It is r²SCAN with a share of exact exchange that follows the sheet's calculated screening, from 10% at short range to 100% at long range. Spin–orbit coupling is only in the values that name it, which are single points with any moment along the normal. Each listed charge's lowest state in the main cell was tested by our DFT code's search for lower electronic states. A charged cell is corrected to a lone defect by our own form of the dielectric-slab correction (after Komsa and others, Phys. Rev. X 4, 031044), with r²SCAN+rVV10's static polarisabilities and the far atoms' potentials.", "lab_check_and_known_error": "This kind missed its lab check for levels, sites and ionisation energies, and passed it for the type of doping. The levels were measured by tunnelling in Mo and W dichalcogenides on substrates, while these sheets are free, and are themselves uncertain by 0.1 to 0.35 eV. With spin–orbit shifts added, HSE06's one-electron levels missed 21 measured depths by 0.30 eV on average (14% of the gap, against a mark of 10%), mostly by being shallower, and ordered 87% of clearly different pairs rightly. Its charge transition levels missed 12 by 0.29 eV (15%), the screened hybrid's by 0.27 (14%), and both ordered only 55% rightly. HSE06 had the measured type of doping in 24 of 26 cases, and the site, shape or spin in 10 of 14, some of them measured on thicker crystals, and two hosts' ionisation energies missed by 3% on average. Before doubtful measurements were set aside those were 25 of 29, 10 of 15 and, for three hosts, 6%. No formation energy was checked against a measurement. In r²SCAN+rVV10, and mostly in Mo and W dichalcogenides, a cell about twice as large moved formation energies and levels by 0.02 eV on average (under 1% of the mean energy or gap), though a shallow carrier's can move by 0.2. In that functional VASP repeated 49 formation energies to 0.02 eV on average (0.7% of their mean size), and 99 levels to under 0.01 eV (0.3% of the gap). In 59 cases from across this kind, a search with three times the starts found an HSE06 state that was over 0.1 eV lower (4% of a typical gap) at 10 of 195 charges, by up to 0.85 eV, though at none in a Mo or W dichalcogenide.", "definitions": "A defect counts as named while its guests stay near their sites and no other atom leaves its own by most of a bond. Other defects of the same atoms, such as swaps, weren't searched in full. Charge transition levels are thermodynamic, between the lowest shapes and spins found at each charge, and include the weakly screened energy of charging a sheet in vacuum. Of the band gaps, only the screened hybrid's and G₀W₀'s have that energy too, so a level just beyond another method's edge (a negative depth) can be inside a free sheet's gap. The screened hybrid's depths can be a few tenths of an eV too large, as its gap is mostly wider than G₀W₀'s and lacks spin–orbit coupling. A substrate or a dielectric would narrow the gap, and make donors and acceptors shallower. A carrier spreads over the cell if its mean weight on the outer half of the atoms is over 60% of that on all. A charge that is only such a carrier isn't counted, and a method that doesn't hold a charge has no value for its levels. A defect that is positive at mid-gap acts as a donor, and one that is negative as an acceptor, while a neutral one may still be a deep trap. There two charges are given where a level lies within 0.1 eV, and a neutral defect's spread carrier counts as given up. The screening length is 2π times the in-plane polarisability. One-electron levels are Kohn–Sham eigenvalues above that method's valence band, aligned by the far atoms with no charge correction. They're among the ten bands on either side of the last filled one, less those that spread over the cell. Without spin or spin–orbit coupling each holds two electrons. HSE06's solid reservoirs have r²SCAN+rVV10's cells, which are scaled to its own minimum unless they hold layers, chains or molecules. In a limit that is rich in one of the host's elements, the monolayer sets the other's, and no further compound is considered. A method in which the monolayer is unstable against its elements has no such limits. Heights count from the bent sheet, and nearest atoms are in Å from the defect's middle, with z along the normal. Moments are Hirshfeld's. A small v is a vacancy.", "notes": ["I_S(0) is counted, in r²SCAN+rVV10 and the runs that start from it, with another shape. There: One I lies 0.94 Å outwards from a site of S, with 2 Sn at 3.09 Å. From it, that site's other neighbours are 1 Sn at 3.77 Å. The sheet bends by 0.2 Å across the cell.", "I_S(-1) is counted, in r²SCAN+rVV10 and the runs that start from it, with another shape. There: One I lies 2.20 Å outwards and 0.68 Å sideways from a site of S, with 3 Sn at 3.27, 3.30 and 3.52 Å. From it, that site's other neighbours are 2 Sn at 3.56 and 4.51 Å. Around a taken site of S, Sn–Sn has closed from 3.96 to 3.25 Å, Sn–Sn has closed from 4.17 to 3.40 Å and Sn–Sn has closed from 4.17 to 3.41 Å. The sheet bends by 0.3 Å across the cell.", "I_S(-2) fits the model of its charge poorly, so its correction is less sure.", "At the charge +2, r²SCAN+rVV10 didn't hold a further hole at the defect.", "In the screened hybrid the charge -2 isn't listed as stable, since it's the lowest only at Fermi levels where the perfect sheet itself traps carriers, or within 0.05 eV of those."], "host_values": {"lattice_constants_Å": {"HSE06": [3.965, 4.439], "r²SCAN+rVV10": [3.959, 4.353], "rev-vdW-DF2": [4.053, 4.243]}, "bonds_in_HSE06_Å": {"Sn–S": [2.57, 2.66]}, "band_gap_eV": {"HSE06": 2.23, "screened hybrid": 3.08, "r²SCAN+rVV10": 1.87, "rev-vdW-DF2": 1.51, "r²SCAN+rVV10 with spin–orbit coupling": 1.79, "G₀W₀ from r²SCAN, on HSE06's structure": 3.07}, "valence_band_from_the_vacuum_eV": {"HSE06": -5.21, "screened hybrid": -5.67, "r²SCAN+rVV10": -4.95, "rev-vdW-DF2": -4.79, "r²SCAN+rVV10 with spin–orbit coupling": -4.96}, "static_screening_length_in_r²SCAN+rVV10_Å": 79.6, "carriers_trapped_by_the_perfect_sheet": {"about": "In the same cells and methods, the sheet with no defect was searched for a pair of holes or of electrons that traps itself, from joined atoms and broken bonds, and in HSE06 for a single carrier, from a few distortions. A positive depth means that they are lower trapped than in the band, and a negative one that the state is metastable. No barrier to trapping was calculated, and none of this was checked against a measurement.", "states": [{"carriers": "an electron", "structure_in_HSE06": "Of the host's atoms, these have drawn together: S–Sn from 3.37 to 2.67 Å. Of the host's atoms, these have drawn apart: S–Sn from 2.66 to 3.12 Å, S–Sn from 2.66 to 3.15 Å and S–Sn from 2.66 to 3.26 Å. The sheet bends by 0.3 Å across the cell. The largest moment is 0.31 μB, on Sn.", "transition": "(0/-1)", "below_the_conduction_band_eV": {"HSE06": -0.44, "screened hybrid": -0.01}}, {"carriers": "two electrons", "structure_in_HSE06": "Of the host's atoms, these have drawn together: S–Sn from 3.37 to 2.61 Å, S–Sn from 3.37 to 2.69 Å, S–Sn from 3.37 to 2.75 Å and Sn–Sn from 4.16 to 3.01 Å. Of the host's atoms, these have drawn apart: S–Sn from 2.66 to 3.18 Å, S–Sn from 2.66 to 3.24 Å and S–Sn from 2.66 to 3.52 Å. The sheet bends by 0.4 Å across the cell.", "transition": "(0/-2)", "below_the_conduction_band_eV": {"HSE06": -0.16, "screened hybrid": 0.28, "r²SCAN+rVV10": -0.3}}, {"carriers": "a hole", "structure_in_HSE06": "No bond is made or broken. The sheet bends by 0.2 Å across the cell. The largest moment is 0.32 μB, on Sn.", "transition": "(+1/0)", "above_the_valence_band_eV": {"HSE06": -0.15, "screened hybrid": 0.23}}, {"carriers": "two holes", "structure_in_HSE06": "Of the host's atoms, these have drawn together: S–Sn from 3.37 to 2.60 Å (×2). Of the host's atoms, these have drawn apart: S–Sn from 2.66 to 3.47 Å (×2). The sheet bends by 0.5 Å across the cell.", "transition": "(+2/0)", "above_the_valence_band_eV": {"HSE06": -0.08, "screened hybrid": 0.26, "r²SCAN+rVV10": -0.36}}]}, "formation_energy_eV_per_formula_unit": {"HSE06": -0.82, "r²SCAN+rVV10": -0.77, "rev-vdW-DF2": -0.83}}, "formation_energy_when_neutral_eV": {"caution": "Some of these results are doubtful; see the notes after them.", "from solid I (Cmce) and α-S": {"HSE06": 1.46, "r²SCAN+rVV10": 1.54, "rev-vdW-DF2": 1.35}, "on the two limits": "They are lower bounds, since a guest's own compounds with the host's elements may form first, which can raise them by several eV.", "Sn-rich, with I from solid I (Cmce)": {"HSE06": 0.65, "r²SCAN+rVV10": 0.78, "rev-vdW-DF2": 0.51}, "S-rich, with I from solid I (Cmce)": {"HSE06": 1.46, "r²SCAN+rVV10": 1.54, "rev-vdW-DF2": 1.35}, "notes_on_the_results": {"caution": ["At the charge 0, r²SCAN+rVV10 has another shape or spin than HSE06, and rev-vdW-DF2 starts from that."]}}, "charge_with_the_Fermi_level_at_mid_gap": {"HSE06": "+1", "screened hybrid": "+1", "r²SCAN+rVV10": "+1", "rev-vdW-DF2": "+1"}, "charges_stable_within_the_gap": {"HSE06": [1, -1], "screened hybrid": [1, -1]}, "charge_transition_levels": [{"transition": "(+1/0)", "from_the_vacuum_eV": {"HSE06": -3.45, "screened hybrid": -3.51, "r²SCAN+rVV10": -3.58, "rev-vdW-DF2": -3.65, "r²SCAN+rVV10 with spin–orbit coupling": -3.6}, "above_the_valence_band_eV": {"HSE06": 1.76, "screened hybrid": 2.16, "r²SCAN+rVV10": 1.38, "rev-vdW-DF2": 1.14, "r²SCAN+rVV10 with spin–orbit coupling": 1.36}, "below_the_conduction_band_eV": {"HSE06": 0.48, "screened hybrid": 0.92, "r²SCAN+rVV10": 0.49, "rev-vdW-DF2": 0.36, "r²SCAN+rVV10 with spin–orbit coupling": 0.43}, "notes_on_the_results": {"caution": ["At the charge 0, r²SCAN+rVV10 has another shape or spin than HSE06, and rev-vdW-DF2 starts from that. In HSE06 the charge 0 is never the lowest (negative U)."]}}, {"transition": "(0/-1)", "caution": "Some of these results are doubtful; see the notes after them.", "from_the_vacuum_eV": {"HSE06": -3.72, "screened hybrid": -3.76, "r²SCAN+rVV10": -3.66, "rev-vdW-DF2": -3.68, "r²SCAN+rVV10 with spin–orbit coupling": -3.67}, "above_the_valence_band_eV": {"HSE06": 1.5, "screened hybrid": 1.92, "r²SCAN+rVV10": 1.29, "rev-vdW-DF2": 1.12, "r²SCAN+rVV10 with spin–orbit coupling": 1.29}, "below_the_conduction_band_eV": {"HSE06": 0.74, "screened hybrid": 1.17, "r²SCAN+rVV10": 0.58, "rev-vdW-DF2": 0.39, "r²SCAN+rVV10 with spin–orbit coupling": 0.49}, "notes_on_the_results": {"caution": ["At the charge 0, r²SCAN+rVV10 has another shape or spin than HSE06, and rev-vdW-DF2 starts from that. At the charge -1, r²SCAN+rVV10 has another shape or spin than HSE06, and rev-vdW-DF2 starts from that. In HSE06 the charge 0 is never the lowest (negative U)."]}}, {"transition": "(-1/-2)", "from_the_vacuum_eV": {"HSE06": -2.88, "screened hybrid": -2.91, "r²SCAN+rVV10": -2.89, "rev-vdW-DF2": -2.89, "r²SCAN+rVV10 with spin–orbit coupling": -2.91}, "above_the_valence_band_eV": {"HSE06": 2.33, "screened hybrid": 2.76, "r²SCAN+rVV10": 2.07, "rev-vdW-DF2": 1.91, "r²SCAN+rVV10 with spin–orbit coupling": 2.05}, "below_the_conduction_band_eV": {"HSE06": -0.1, "screened hybrid": 0.32, "r²SCAN+rVV10": -0.2, "rev-vdW-DF2": -0.4, "r²SCAN+rVV10 with spin–orbit coupling": -0.27}, "notes_on_the_results": {"caution": ["In HSE06 and the screened hybrid the perfect sheet's own level for trapped electrons is deeper than this one or within 0.2 eV of it, so in this step the defect holds them little better, if at all. At the charge -1, r²SCAN+rVV10 has another shape or spin than HSE06, and rev-vdW-DF2 starts from that."]}}, {"transition": "(+1/-1)", "caution": "Some of these results are doubtful; see the notes after them.", "from_the_vacuum_eV": {"HSE06": -3.58, "screened hybrid": -3.63, "r²SCAN+rVV10": -3.62, "rev-vdW-DF2": -3.66, "r²SCAN+rVV10 with spin–orbit coupling": -3.64}, "above_the_valence_band_eV": {"HSE06": 1.63, "screened hybrid": 2.04, "r²SCAN+rVV10": 1.33, "rev-vdW-DF2": 1.13, "r²SCAN+rVV10 with spin–orbit coupling": 1.32}, "below_the_conduction_band_eV": {"HSE06": 0.61, "screened hybrid": 1.04, "r²SCAN+rVV10": 0.53, "rev-vdW-DF2": 0.38, "r²SCAN+rVV10 with spin–orbit coupling": 0.46}, "notes_on_the_results": {"caution": ["At the charge -1, r²SCAN+rVV10 has another shape or spin than HSE06, and rev-vdW-DF2 starts from that."]}}], "agreement_of_the_methods": "HSE06, r²SCAN+rVV10 and rev-vdW-DF2 agree on the sign of the formation energy from the elements, and span 0.19 eV, or 12% of the largest. HSE06, screened hybrid, r²SCAN+rVV10 and rev-vdW-DF2 agree on its charge at mid-gap. From the vacuum, the 4 functionals' (+1/0) levels span 0.20 eV, or 9% of HSE06's gap. From the vacuum, the 4 functionals' (0/-1) levels span 0.10 eV, or 4% of HSE06's gap. From the vacuum, the 4 functionals' (-1/-2) levels span 0.03 eV, or 1% of HSE06's gap. From the vacuum, the 4 functionals' (+1/-1) levels span 0.08 eV, or 4% of HSE06's gap.", "states": [{"charge": 1, "method": "HSE06", "net_spin_μB": 0, "structure": "One I lies 0.56 Å outwards from a site of S, with 3 Sn at 3.02 and 3.22 (×2) Å. The sheet bends by 0.3 Å across the cell.", "Bader_charges_e": ["I -0.52"], "one_electron_levels_in_the_gap_eV": {"HSE06": [], "r²SCAN+rVV10 with spin–orbit coupling": []}, "charge_correction_eV": 0.53, "nearest_atoms": ["I 0.00 0.00 1.86", "Sn 0.00 -0.52 -1.11", "Sn 2.37 2.17 1.72", "Sn -2.37 2.18 1.72", "S -1.99 -2.17 -0.78", "S 1.99 -2.17 -0.78", "S -1.98 2.25 -0.80", "S 1.98 2.25 -0.80", "Sn -2.05 -2.89 1.70", "Sn 2.05 -2.89 1.69"]}, {"charge": 0, "method": "HSE06", "net_spin_μB": 1, "structure": "One I lies 1.78 Å outwards and 0.38 Å sideways from a site of S, with 2 Sn at 3.12 and 3.32 Å. From it, that site's other neighbours are 2 Sn at 3.44 and 4.13 Å. Around a taken site of S, Sn–Sn has closed from 4.16 to 3.23 Å. The sheet bends by 0.4 Å across the cell.", "largest_moments_μB": ["Sn 0.45", "Sn 0.29"], "Bader_charges_e": ["I -0.59"], "one_electron_levels_in_the_gap_eV": {"HSE06": ["0.55: up, filled, 73% on Sn, 22% on S, 5% on I", "1.68: down, empty, 77% on Sn, 19% on S"], "r²SCAN+rVV10 with spin–orbit coupling": ["1.41: filled"]}, "nearest_atoms": ["I 0.16 -0.11 3.03", "Sn -0.28 -0.29 -1.07", "Sn -1.89 1.68 0.92", "Sn 2.11 2.07 1.96", "S 1.68 -1.90 -0.50", "S 1.72 2.20 -0.60", "Sn 1.83 -2.76 1.93", "Sn -2.24 -2.65 1.58", "S -2.13 -2.18 -0.96", "S -4.05 0.18 0.97"], "next_states_found": [{"higher_by_eV": {"HSE06": 0.01}, "net_spin_μB": 1, "structure": "One I lies 0.96 Å outwards from a site of S, with 2 Sn at 3.09 Å. From it, that site's other neighbours are 1 Sn at 3.91 Å. The sheet bends by 0.2 Å across the cell."}, {"higher_by_eV": {"HSE06": 0.12}, "net_spin_μB": 1, "structure": "One I lies 0.56 Å outwards from a site of S, with 3 Sn at 3.01 and 3.25 (×2) Å. The sheet bends by 0.2 Å across the cell."}]}, {"charge": -1, "method": "HSE06", "net_spin_μB": 0, "structure": "One I lies 2.20 Å outwards and 0.64 Å sideways from a site of S, with 1 Sn at 2.97 Å. From it, that site's other neighbours are 2 Sn at 3.55 and 4.78 Å. Of the host's atoms, these have drawn together: Sn–Sn from 4.16 to 3.09 Å. The sheet bends by 0.5 Å across the cell.", "Bader_charges_e": ["I -0.60"], "one_electron_levels_in_the_gap_eV": {"HSE06": ["0.94: filled, 79% on Sn, 19% on S"], "r²SCAN+rVV10 with spin–orbit coupling": ["0.63 (×2): filled"]}, "charge_correction_eV": 0.6, "nearest_atoms": ["I -0.31 -0.08 3.58", "Sn 1.92 1.21 1.13", "Sn 0.46 -0.31 -1.13", "Sn -2.10 1.93 2.33", "S -1.53 2.06 -0.22", "S -1.52 -1.99 -0.38", "Sn 2.29 -2.49 1.23", "Sn -1.65 -2.91 1.98", "S 2.29 2.36 -1.23", "S 2.34 -2.29 -1.31", "S 4.26 -0.07 0.91"], "next_states_found": [{"higher_by_eV": {"HSE06": 0.03}, "net_spin_μB": 0, "structure": "One I lies 2.19 Å outwards and 0.71 Å sideways from a site of S, with 3 Sn at 3.30, 3.32 and 3.54 Å. From it, that site's other neighbours are 2 Sn at 3.56 and 4.54 Å. Around a taken site of S, Sn–Sn has closed from 3.96 to 3.25 Å and Sn–Sn has closed from 4.16 to 3.41 Å (×2). The sheet bends by 0.3 Å across the cell."}, {"higher_by_eV": {"HSE06": 0.22}, "net_spin_μB": 0, "structure": "One Sn lies 0.98 Å outwards and 1.02 Å sideways from a site of S, with 1 I at 2.92 Å and 2 Sn at 3.04 and 3.16 Å. From it, that site's other neighbours are 1 Sn at 3.50 Å. One I lies 2.97 Å beyond the sheet's outer plane of atoms, leaning from its nearest atom, with 1 Sn at 2.92 Å. A site of Sn is empty, and around it S–S is 3.70 Å, against 3.66 Å in the perfect sheet. Around a taken site of S, Sn–Sn has closed from 4.16 to 3.50 Å. Those two sites are 2.66 Å apart. Of the host's atoms, these have drawn together: S–Sn from 3.37 to 2.77 Å. The sheet bends by 0.2 Å across the cell."}]}, {"charge": -2, "method": "HSE06", "net_spin_μB": 1, "structure": "One Sn lies 0.82 Å outwards and 0.81 Å sideways from a site of S, with 1 I at 3.02 Å and 3 Sn at 3.05, 3.22 and 3.24 Å. One I lies 2.92 Å beyond the sheet's outer plane of atoms, leaning from its nearest atom, with 1 Sn at 3.02 Å. A site of Sn is empty, and around it S–S is 3.74 Å, against 3.66 Å in the perfect sheet. Those two sites are 2.66 Å apart. The sheet bends by 0.2 Å across the cell.", "largest_moments_μB": ["Sn 0.34", "Sn 0.24", "Sn 0.11"], "Bader_charges_e": ["Sn +0.38", "I -0.67"], "one_electron_levels_in_the_gap_eV": {"HSE06": ["0.52: up, filled, 71% on Sn, 23% on S, 5% on I", "0.91: up, filled, 71% on Sn, 27% on S", "0.64: down, filled, 73% on Sn, 22% on S, 5% on I", "1.72: down, empty, 74% on Sn, 25% on S"], "r²SCAN+rVV10 with spin–orbit coupling": ["0.40: filled", "0.48: filled", "0.73: filled", "1.33: empty"]}, "charge_correction_eV": 2.39, "nearest_atoms": ["Sn 0.03 -0.07 1.98", "I -1.31 -1.25 4.40", "S 1.24 1.55 -0.68", "Sn -0.72 -0.86 -1.06", "Sn -2.71 1.19 1.48", "S 3.46 -0.81 1.18", "Sn -2.60 -2.93 1.30", "Sn 1.17 -3.03 1.33", "S 3.25 3.97 1.25", "S -0.74 3.97 1.17", "S -2.70 1.73 -1.01", "S 1.28 -2.67 -1.18", "Sn 3.09 3.27 -1.23", "S -2.73 -2.66 -1.25", "Sn -0.56 3.28 -1.32", "Sn 5.20 1.07 1.57"]}], "lowest_neutral_shapes_of_the_search": [{"method": "r²SCAN+rVV10, roughly, in the small cell", "above_the_lowest_eV": 0.0, "net_spin_μB": 1, "structure": "One I lies 0.91 Å outwards and 0.05 Å sideways from a site of S, with 2 Sn at 3.09 Å. From it, that site's other neighbours are 1 Sn at 3.79 Å."}, {"method": "r²SCAN+rVV10, roughly, in the small cell", "above_the_lowest_eV": 0.07, "net_spin_μB": 1, "structure": "One I lies 1.75 Å outwards and 0.34 Å sideways from a site of S, with 3 Sn at 3.25 (×2) and 3.39 Å. From it, that site's other neighbours are 1 Sn at 4.10 Å. Around a taken site of S, Sn–Sn has closed from 4.17 to 3.24 Å. The sheet bends by 0.3 Å across the cell."}, {"method": "r²SCAN+rVV10, roughly, in the small cell", "above_the_lowest_eV": 0.12, "net_spin_μB": 1, "structure": "One Sn lies 0.25 Å outwards and 1.02 Å sideways from a site of Sn, with 2 S at 2.58 and 2.67 Å and 1 Sn at 3.12 Å. From it, that site's other neighbours are 1 S at 3.19 Å. One I lies 0.51 Å outwards and 0.14 Å sideways from a site of S, with 2 Sn at 2.99 and 3.15 Å. Those two sites are 2.67 Å apart. The sheet bends by 0.2 Å across the cell."}], "run_times": ["r²SCAN+rVV10 single point in our DFT code (48 atoms): 20 s on 4 vCPUs (AMD EPYC).", "r²SCAN+rVV10 rough relaxations of the search, up to eight in turn, in our DFT code, 17 runs (48 atoms): 65 to 4,477 s each on 4 vCPUs (AMD EPYC 9755).", "relaxations with a learned potential, and not DFT (48 atoms): 8 s on one shared H100.", "r²SCAN+rVV10 single point in our DFT code, 6 runs (100 atoms): 27 to 182 s each on 16 vCPUs (AMD EPYC, AMD EPYC 9755).", "r²SCAN+rVV10 relaxation in our DFT code, 12 runs (100 atoms): 103 to 518 s each on 16 vCPUs (AMD EPYC 9755, Intel Xeon 6975P-C, Intel Xeon Platinum 8488C).", "HSE06 single point in our DFT code (100 atoms): 14 s on one H100.", "HSE06 relaxation in our DFT code, 13 runs (100 atoms): 14 to 44 s each on one H100.", "HSE06 search for a lower electronic state in our DFT code, 6 runs (100 atoms): 28 to 42 s each on one H100.", "r²SCAN+rVV10 search for a lower electronic state in our DFT code, 6 runs (100 atoms): 231 to 383 s each on 16 vCPUs (AMD EPYC 9755).", "screened hybrid single point in our DFT code (100 atoms): 29 s on one H100.", "screened hybrid single point with a search for a lower electronic state in our DFT code, 4 runs (100 atoms): 39 to 102 s each on one H100.", "rev-vdW-DF2 single point in our DFT code (100 atoms): 29 s on 16 vCPUs (AMD EPYC).", "rev-vdW-DF2 relaxation with a search for a lower electronic state in our DFT code, 4 runs (100 atoms): 149 to 513 s each on 16 vCPUs (AMD EPYC 9755).", "r²SCAN+rVV10 spin–orbit single point in our DFT code (100 atoms): 15 s on one H200.", "r²SCAN+rVV10 spin–orbit single point with a search for a lower electronic state in our DFT code, 4 runs (100 atoms): 11 to 30 s each on one H100."]}